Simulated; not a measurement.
{"series": "The residual resistivity of MoSi2 (C11b) with vacancies on sites of Mo", "what_changes": "their number", "about": "These values are gathered from the members' own records, and the series may have further members that aren't given here. A pair of members is compared in the methods that have both. The methods disagree on it if two put it in opposite orders, each by more than any stated margin, and it's otherwise too close to tell if one is within that margin. Signs are counted likewise. A percentage is null where the mean size is within the margin. Agreement between methods doesn't show that they're right.", "quantities": [{"quantity": "the residual resistivity, in µΩ·cm", "methods_and_checks": ["The Kubo–Greenwood formula on plane-wave DFT in VASP, with our own extrapolation from an added scattering rate η to none, in three random supercells of about 200 sites, with their atoms at rest after relaxations by a learned potential and then PBEsol. The cells' scatter leaves a value unsure by several per cent or more, in all the methods alike, so close members' order is unsure. We didn't calculate whether a crystal would hold so much disorder. We compared about 680 of our results with about 3 defects for each 100 sites, in PBEsol, with the dilute limit by another method and program, which they needn't match exactly. In hosts with ample carriers, about 530 defects with no spin gave a median of 0.99 times that limit, with four fifths between 0.78 and 1.22 times, and all between 0.3 and 2.5. Another 70 weak scatterers, whose limit is under 5 µΩ·cm, gave 0.8 to 2.3 times, and 34 that were run with spin 0.2 to 1.9. In semimetals and other hosts with few carriers, 46 gave 0.1 to 3.3 times. That leaves out the cases that we call unresolved and ten whose guests lay in another place, and no larger amount was compared. The functionals share these errors, so their spread is no bound on them. This method narrowly passed its lab check on crystals. r²SCAN (or PBEsol, for three with moments) was off by a factor of 1.32 on average, where our limit for passing is 1.35, against the measured residual resistivities of 21 crystals with 2 to 26% of vacancies or solutes. It gave 0.6 to 1.3 times the measured value, but 3.5 times for one nitride whose perfect crystal is unstable. It put in the right order all ten pairs that differ only in amount, and whose measured values differ by over 20%. None had interstitials or exchanged atoms, and none was of NiAl, TiN, Ru, Mo, Rh or Ir."], "members": [{"member": "3.2 for each 100 of all its sites, which is 10% of its Mo sites", "note": "In r²SCAN, PBEsol and LDA the cells differ so much that the value is over 15% unsure. In r²SCAN, PBEsol and LDA a higher range of η moves the value by over 20%. In r²SCAN, PBEsol and LDA the cells have so few levels near the Fermi level that the extrapolation is doubtful. Above about 300 µΩ·cm, localisation and the functionals' too small gaps matter, so the true value may be far higher. The perfect crystal has few or slow carriers, which so few k-points sample poorly, so with few or weak defects the value may be off severalfold.", "r²SCAN": 710.0, "PBEsol": 704.0, "LDA": 686.0}, {"member": "5.8 for each 100 of all its sites, which is 17% of its Mo sites", "note": "In r²SCAN the cells differ so much that the value is over 15% unsure. In r²SCAN, PBEsol and LDA the cells have so few levels near the Fermi level that the extrapolation is doubtful. Above about 300 µΩ·cm, localisation and the functionals' too small gaps matter, so the true value may be far higher. It may even be an insulator, for which this method gives a finite value too. The perfect crystal has few or slow carriers, which so few k-points sample poorly, so with few or weak defects the value may be off severalfold.", "r²SCAN": 1370.0, "PBEsol": 1290.0, "LDA": 1240.0}, {"member": "12.2 for each 100 of all its sites, which is 37% of its Mo sites", "note": "Above about 300 µΩ·cm, localisation and the functionals' too small gaps matter, so the true value may be far higher. The perfect crystal has few or slow carriers, which so few k-points sample poorly, so with few or weak defects the value may be off severalfold. In the relaxation up to 14 of a cell's atoms on sites moved by over 0.6 Å, so many of its defects may have changed their form, and the name says only how they began.", "r²SCAN": 458.0, "PBEsol": 413.0, "LDA": 407.0}], "agreement": {"margin": 2.0, "all methods": {"on_each_member's_sign": {"agree": 3, "disagree": 0}, "on_each_pair's_order": {"agree": 3, "disagree": 0}}, "PBEsol against r²SCAN": {"on_each_member's_sign": {"agree": 3, "disagree": 0}, "on_each_pair's_order": {"agree": 3, "disagree": 0}, "mean_difference": -43.7, "mean_absolute_difference_as_percent_of_the_mean_size": 5.2, "mean_absolute_difference_in_changes_between_members_as_percent_of_their_mean_size": 8.1}, "LDA against r²SCAN": {"on_each_member's_sign": {"agree": 3, "disagree": 0}, "on_each_pair's_order": {"agree": 3, "disagree": 0}, "mean_difference": -68.3, "mean_absolute_difference_as_percent_of_the_mean_size": 8.1, "mean_absolute_difference_in_changes_between_members_as_percent_of_their_mean_size": 11.6}}}]}